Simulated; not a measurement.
{"formula": "BaSrMg2Bi4", "space_group": "I4mm", "property": "electric field gradients and quadrupole couplings", "method": {"name": "r²SCAN+rVV10", "program": "dft", "known_error": "In our tests on 74 crystals, 83 quadrupole couplings of various elements lay typically 10% from the measured ones, and within 25% four times in five, though small ones can be far off."}, "notes": ["The gradients are for atoms at rest. Vzz is the tensor's principal value of largest size. A coupling is the size of eQVzz/h, for the isotope's tabulated quadrupole moment Q (Stone, IAEA, INDC(NDS)-0833, 2021, and for Bi arXiv:2503.19488). A site's number counts its element's sites in the structure's order. The gradients are calculated with harder PAW data than usual, which can change the gradients at elements other than Bi by about a tenth.", "Spin–orbit coupling is left out, which can move the gradients at and beside Bi. In our tests it moved some heavy elements' by next to nothing, and Bi's in Bi₂Se₃ by over half."], "caution": "Some of these results are doubtful; see the notes after them.", "structure": {"cell": {"a": 4.634, "c": 24.392}, "sites": [["Ba", "2a", 0, 0, 0], ["Sr", "2a", 0, 0, 0.2231], ["Mg", "4b", 0, 0.5, 0.3586], ["Bi", "2a", 0, 0, 0.4334], ["Bi", "2a", 0, 0, 0.7825], ["Bi", "4b", 0, 0.5, 0.1152]], "relaxed_in": "r²SCAN+rVV10", "starting_structure": "a calculated one from the Open Quantum Materials Database"}, "values": {"sites": {"Ba": {"Vzz_1e21_V_per_m2": 0.51, "asymmetry": 0.0, "isotope": "137Ba", "quadrupole_coupling_size_MHz": 2.91, "highest_NQR_line_MHz": 1.45}, "Sr": {"Vzz_1e21_V_per_m2": 0.68, "asymmetry": 0.0, "isotope": "87Sr", "quadrupole_coupling_size_MHz": 5.01, "highest_NQR_line_MHz": 0.835}, "Mg": {"Vzz_1e21_V_per_m2": 0.07, "asymmetry": 0.75, "isotope": "25Mg", "quadrupole_coupling_size_MHz": 0.316, "highest_NQR_line_MHz": 0.087}, "Bi1": {"Vzz_1e21_V_per_m2": 12.5, "asymmetry": 0.0, "Vzz_axis": "along c", "isotope": "209Bi", "quadrupole_coupling_size_MHz": 128, "highest_NQR_line_MHz": 21.3}, "Bi2": {"Vzz_1e21_V_per_m2": 10.5, "asymmetry": 0.0, "Vzz_axis": "along c", "isotope": "209Bi", "quadrupole_coupling_size_MHz": 107, "highest_NQR_line_MHz": 17.9}, "Bi3": {"Vzz_1e21_V_per_m2": -114, "asymmetry": 0.29, "Vzz_axis": "along c", "isotope": "209Bi", "quadrupole_coupling_size_MHz": 1164, "highest_NQR_line_MHz": 193}}}, "ground_state": {"method": "r²SCAN+rVV10", "program": "dft", "energy_above_hull_meV_per_atom": 12, "magnetic_order": "none"}, "notes_on_the_results": {"notes": ["By Löwdin's projections, Bi1's p orbital along the axis of Vzz holds 1.49 electrons, and the two across it 1.49 each on average; Bi2's p orbital along the axis of Vzz holds 1.48 electrons, and the two across it 1.49 each on average; Bi3's p orbital along the axis of Vzz holds 1.47 electrons, and the two across it 0.95 each on average. These counts move charge from anions to cations, so they compare only between sites with like neighbours, and to about 0.03 electron. In our tests such counts followed large changes of a gradient, but not always those of about 10%.", "At Ba, Sr and Mg, a coarser mesh of k-points may change the gradient by up to a quarter, or by 0.04 × 10²¹ V/m² where it is small.", "The remaining notes are on the crystal's structure and ground state.", "The ground state's bands, in r²SCAN+rVV10, touch or overlap only slightly, and that functional can close a real gap."]}, "run_times": {"this_property": ["r²SCAN+rVV10 single point with electric field gradients, 2 runs (8 atoms, 800 eV cutoff): 42 s (800 k-points) and 84 s (1,600 k-points) on 16 vCPUs (AMD EPYC).", "r²SCAN+rVV10 single point (8 atoms, 324 k-points): 47 s on 4 vCPUs (AMD EPYC).", "Together these used 37 vCPU-minutes."]}}